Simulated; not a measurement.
{"formula": "TaVW2S8", "space_group": "Pmm2", "property": "magnetic moments under pressure", "method": {"name": "r²SCAN+rVV10, from cells of slightly less and more volume with the shape and atoms relaxed, at 0 K", "program": "dft", "known_error": "In our tests of r²SCAN on three strongly magnetic metals, the net moment's fall with pressure was within 12% of the measured one in two of them, but three times too small in YFe₂, and in 29 crystals whose d ln m/d ln V was 1 or more, another meta-GGA found no magnetic order in half, and typically differed by a factor of two in the rest."}, "notes": ["Its molecules, chains or layers are only weakly bound to one another, so the modulus, and any slope per GPa, is rough.", "The values leave out spin–orbit coupling.", "The remaining notes are on the crystal's structure and ground state.", "Without a U, r²SCAN+rVV10 can turn an insulating sulfide or selenide with moments into a metal, as r²SCAN did GaV₄S₈ in our tests, though most such metals had no gap in HSE06 either.", "r²SCAN+rVV10 can give a metal moments that are too large, or that the real one lacks, and can choose the wrong order."], "caution": "The crystal's structure or ground state is in some doubt; see the notes after the results.", "values": {"log_moment_slope_with_log_volume": 1.76, "hydrostatic_bulk_modulus_GPa": 41.9}, "structure": {"cell": {"a": 3.211, "b": 12.263, "c": 5.581}, "sites": [["Ta", "1a", 0, 0, 0], ["V", "1d", 0.5, 0.5, 0.1531], ["W", "1b", 0, 0.5, 0.6701], ["W", "1c", 0.5, 0, 0.492], ["S", "2g", 0, 0.126, 0.6582], ["S", "2g", 0, 0.377, 0.0013], ["S", "2h", 0.5, 0.1286, 0.1657], ["S", "2h", 0.5, 0.3776, 0.4916]], "relaxed_in": "r²SCAN+rVV10", "starting_structure": "a calculated one, made by putting other elements into a structure from the Materials Project or the Crystallography Open Database and relaxing it with the learned potential PET-OMat"}, "ground_state": {"method": "r²SCAN+rVV10", "program": "dft", "energy_above_hull_meV_per_atom": 40, "magnetic_order": "antiferromagnetic", "kind_of_order_is_decided_in_this_method": false}, "notes_on_the_results": {"notes": ["With 2% less and more volume (steps of 0.02 in ln V), and the shape and atoms relaxed, in the same magnetic order, the pressure changes by +0.95 and −0.73 GPa, which is a bulk modulus of 41.9 GPa. Each 1% of volume changes a by 0.13%, b by 0.74% and c by 0.13%.", "The integral of the spin density's size, which is 0.12 μB per atom, changes by −4.05% when squeezed and by +3.01% when stretched, so d ln m/d ln V is 1.76.", "The remaining notes are on the crystal's structure and ground state.", "The magnetic order is undecided, since the lowest states are too close to rank with confidence."]}, "run_times": {"this_property": ["r²SCAN+rVV10 relaxation in a fixed cell, 8 runs (24 atoms, 198 k-points, spin-polarised): from 96 s (3 steps) to 4.0 min (5 steps) on 16 vCPUs (AMD EPYC), summing to 23 min."]}}